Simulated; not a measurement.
{"formula": "C20H36NiS8", "space_group": "P-1", "property": "relaxed structure and formation energy", "method": {"name": "r²SCAN+rVV10", "program": "dft", "known_error": "On molecular and organic crystals with hydrogen in our tests, none with a Hubbard U, it put 14 formation energies 0.1 eV per atom below their measured enthalpies, and made volumes 5% too small, on average. Its competing phases and elements may have used any of our builds. Put on one zero, their energies agreed within 0.13 meV per atom in nine of ten, but about one magnetic run in fifty ended in another state."}, "notes": ["The hull is built from a list of measured and predicted phases of these elements, in the same method. Most of those were relaxed by a learned potential and then loosely by DFT, which in a few left the potential's cell as it was.", "In our tests the cohesive energies of 22 transition metals missed by 0.4 eV per atom on average, and a compound carries its elements' errors in proportion.", "The formation energy leaves out zero-point energy, which matters with so much hydrogen.", "The cohesive energy is relative to free atoms, and not to free molecules.", "An organic compound can lie far above the hull and still keep, since its bonds change only over high barriers.", "The groups are judged by their atoms' distances, and leave out bonds to metals.", "A label such as C1 counts that element's sites, in the structure's order.", "Our list of phases has no other structure of this formula, so none was compared."], "caution": "Some of these results are doubtful; see the notes after them.", "structure": {"cell": {"a": 5.493, "b": 8.552, "c": 14.576, "alpha": 101.31, "beta": 91.88, "gamma": 98.75}, "sites": [["Ni", "1a", 0, 0, 0], ["C", "2i", 0.0413, 0.0129, 0.7937], ["C", "2i", 0.0917, 0.5309, 0.8692], ["C", "2i", 0.1204, 0.5697, 0.1967], ["C", "2i", 0.2534, 0.1167, 0.8371], ["C", "2i", 0.2484, 0.6448, 0.4391], ["C", "2i", 0.2795, 0.6212, 0.8158], ["C", "2i", 0.2973, 0.168, 0.3458], ["C", "2i", 0.3106, 0.6619, 0.1452], ["C", "2i", 0.3616, 0.6775, 0.5389], ["C", "2i", 0.3952, 0.2046, 0.4477], ["H", "2i", 0.0201, 0.617, 0.9234], ["H", "2i", 0.0466, 0.6544, 0.2509], ["H", "2i", 0.0808, 0.5545, 0.4286], ["H", "2i", 0.1796, 0.4514, 0.9056], ["H", "2i", 0.1962, 0.7063, 0.7826], ["H", "2i", 0.2091, 0.4897, 0.2324], ["H", "2i", 0.2004, 0.7549, 0.4209], ["H", "2i", 0.2264, 0.7386, 0.1059], ["H", "2i", 0.2329, 0.7277, 0.5879], ["H", "2i", 0.2557, 0.2767, 0.3239], ["H", "2i", 0.26, 0.2548, 0.4937], ["H", "2i", 0.3507, 0.5369, 0.7607], ["H", "2i", 0.3781, 0.6008, 0.3887], ["H", "2i", 0.393, 0.5645, 0.5583], ["H", "2i", 0.435, 0.6903, 0.8621], ["H", "2i", 0.4037, 0.5796, 0.0966], ["H", "2i", 0.4332, 0.1183, 0.3003], ["H", "2i", 0.4252, 0.0924, 0.4686], ["S", "2i", 0.0179, 0.019, 0.3274], ["S", "2i", 0.1569, 0.0797, 0.1385], ["S", "2i", 0.3026, 0.146, 0.9559], ["S", "2i", 0.4603, 0.2096, 0.7689]], "relaxed_in": "r²SCAN+rVV10", "before_relaxation": {"source": "a measured one from the Crystallography Open Database", "space_group": "P-1", "cell": {"a": 5.529, "b": 8.704, "c": 14.988, "alpha": 100.39, "beta": 93.43, "gamma": 99.22}, "sites": [["Ni", "1a", 0, 0, 0], ["C", "2i", 0.036, 0.0113, 0.7995], ["C", "2i", 0.0789, 0.5291, 0.8683], ["C", "2i", 0.1309, 0.5762, 0.1943], ["C", "2i", 0.245, 0.1129, 0.8417], ["C", "2i", 0.2561, 0.6574, 0.4414], ["C", "2i", 0.2608, 0.6204, 0.8164], ["C", "2i", 0.3076, 0.1637, 0.3403], ["C", "2i", 0.3149, 0.6663, 0.1424], ["C", "2i", 0.361, 0.6873, 0.5398], ["C", "2i", 0.3996, 0.1958, 0.4402], ["H", "2i", 0.0201, 0.5974, 0.9081], ["H", "2i", 0.0712, 0.651, 0.2418], ["H", "2i", 0.1162, 0.5863, 0.4331], ["H", "2i", 0.1621, 0.4641, 0.8996], ["H", "2i", 0.1779, 0.6835, 0.7814], ["H", "2i", 0.2108, 0.5105, 0.2295], ["H", "2i", 0.214, 0.7572, 0.4268], ["H", "2i", 0.2421, 0.7349, 0.1141], ["H", "2i", 0.2515, 0.7178, 0.5737], ["H", "2i", 0.2721, 0.2562, 0.3201], ["H", "2i", 0.2736, 0.2313, 0.4779], ["H", "2i", 0.318, 0.5523, 0.7711], ["H", "2i", 0.3718, 0.6204, 0.4002], ["H", "2i", 0.3874, 0.5843, 0.5557], ["H", "2i", 0.3897, 0.6727, 0.8507], ["H", "2i", 0.3973, 0.5993, 0.1016], ["H", "2i", 0.4203, 0.1235, 0.3016], ["H", "2i", 0.4375, 0.0961, 0.4529], ["S", "2i", 0.0243, 0.0196, 0.3191], ["S", "2i", 0.163, 0.0801, 0.1358], ["S", "2i", 0.3026, 0.1445, 0.9572], ["S", "2i", 0.4507, 0.2051, 0.7745]]}}, "values": {"formation_energy_eV_per_atom": -0.122, "energy_above_hull_meV_per_atom": 78, "cohesive_energy_eV_per_atom": 4.24, "band_gap_eV": 0.53, "gap_is_direct": false, "least_direct_gap_eV": 0.68, "density_g_per_cm3": 1.48, "volume_Å3_per_atom": 10.19, "magnetic_order": "none", "covalent_groups_of_non_metals_per_formula_unit": {"C10H18S4": 2}, "dimensions_of_bonding": 0, "is_polar": false, "nearest_neighbours_Å": {"C–H": 1.09, "C–C": 1.4, "C–S": 1.7, "Ni–S": 2.11}, "neighbours": {"Ni": "4 S (2 at 2.11 and 2 at 2.12 Å) [NiS₄ square]", "C1 and C4": "1 C at 1.40 Å and 2 S at 1.70 to 1.74 Å", "C2, C3, C9 and C10": "2 H at 1.09 to 1.10 Å (106 to 107° apart) and 2 C at 1.52 to 1.53 Å (C–C–C 110 to 112°)", "C5 and C6": "3 H at 1.09 Å and 1 C at 1.52 Å", "C7 and C8": "2 H at 1.09 Å (108 to 109° apart), 1 C at 1.52 Å and 1 S at 1.82 Å (C–C–S 108 to 111°)", "H1, H2, H3, H4, H5, H6, H7, H8, H9, H10, H11, H12, H13, H14, H15, H16, H17 and H18": "1 C at 1.09 to 1.10 Å", "S1 and S4": "2 C at 1.74 to 1.82 Å (102 to 103° apart)", "S2 and S3": "1 C at 1.70 to 1.71 Å and 1 Ni at 2.11 to 2.12 Å (C–S–Ni 105°)"}, "lowest_mixture_of_other_formulas": [{"formula": "CH4", "space_group": "I-43m", "share_of_atoms": 0.692, "formation_energy_eV_per_atom": -0.258, "structure_is_from": "the Materials Project"}, {"formula": "C", "share_of_atoms": 0.169}, {"formula": "S", "share_of_atoms": 0.092}, {"formula": "NiS2", "space_group": "Pa-3", "share_of_atoms": 0.046, "formation_energy_eV_per_atom": -0.46, "structure_is_from": "the Materials Project"}], "energy_above_that_mixture_meV_per_atom": 78}, "measured": ["Measured at 150 K: a = 5.529 Å, b = 8.704 Å, c = 14.988 Å, α = 100.39°, β = 93.43° and γ = 99.22° (Charlton et al., Acta Crystallographica C, 1996; COD 2005553). The relaxed volume is 5.0% smaller. In the measured cell, the relaxed fractional coordinates put every atom but H within 0.14 Å of its measured place, and every H within 0.31 Å. A measured place of H is often rough, above all where it was found with X-rays, which hardly see H and put it too near the atom that it is bonded to."], "notes_on_the_results": {"notes": ["DFT reaches this structure both by itself and after a learned potential has taken the relaxation's first steps. No distortion of lower symmetry was looked for, except any that an order of spins or orbitals brings, so the crystal may be unstable against one.", "With a gap as narrow as this crystal's, r²SCAN+rVV10 can put the wrong valley lowest, as it does in Ge.", "Its volume ends 5% smaller than in the measured structure from which it began. The calculation leaves out thermal and zero-point expansion.", "The strongest bonds, judged by their lengths, form separate NiC₂₀H₃₆S₈ groups, and the shortest contact between those is H–H at 2.22 Å. Between atoms other than H it is C–C at 3.49 Å.", "The formation energy is relative to ferromagnetic fcc Ni, graphite, H₂ molecules and orthorhombic S₈.", "No lower state came from starting with parallel spins.", "The band gap is indirect, from the zone-boundary point k = (0, 0.5, −0.5) to the zone-boundary point k = (0.5, 0, −0.5). The least direct gap lies at the zone-boundary point k = (0, 0.5, −0.5). Here k is in the reciprocal axes of the conventional cell.", "In our tests on crystals of molecules, so narrow a gap in r²SCAN+rVV10 was typically 40 to 50% narrower than HSE06's."]}, "run_times": {"relaxation_and_ground_state": ["The learned potential PET-OMat, first guess at the structure, which DFT may not use (65 atoms): 44 s on 4 vCPUs (AMD EPYC).", "r²SCAN+rVV10 single point, 7 runs (65 atoms): from 8 s (24 k-points, light settings) to 45 s (80 k-points, spin-polarised) on 16 vCPUs, summing to 2.8 min.", "r²SCAN+rVV10 relaxation, 4 runs (65 atoms): from 15 s (30 k-points, 2 steps) to 56 s (24 k-points, 13 steps) on 16 vCPUs (AMD EPYC), summing to 2.2 min.", "r²SCAN+rVV10 single point with band energies, 3 runs (65 atoms, 36 k-points): from 20 s (bands at 15 k-points) to 29 s (bands at 131 k-points) on 16 vCPUs (AMD EPYC), summing to 74 s.", "Together these used 1.7 vCPU-hours."]}}